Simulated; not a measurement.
{"material": "amorphous Ga₃₅Sn₃₃Zn₃₂ oxide", "nominal_atomic_percent": {"Ga": 13.97, "O": 60.08, "Sn": 13.17, "Zn": 12.77}, "how_its_cells_were_made": "The learned potential PET-MAD-S 1.6 cooled 6 melts of about 100 atoms (starting temperature 3300 to 3700 K) at 73 to 240 K/ps, with its pressure corrected to DFT's, to 45% of their starting temperature, and then to 300 K in a few ps. VASP, in r²SCAN+rVV10 without spin, then relaxed each glass's atoms and volume at 0 K. Springs kept the hot anions from pairing. So fast a quench leaves more disorder than a real glass has, and the composition may really crystallise or unmix.", "cell": "Number 2 of 6. One cell's values scatter about the glass's.", "atoms_in_the_cell": {"Ga": 14, "O": 60, "Sn": 13, "Zn": 13}, "structure": {"method": "A learned potential's quench, last relaxed in r²SCAN+rVV10 by our DFT code.", "cubic_cell_side_angstrom": 10.64, "positions_angstrom": {"Ga": [[4.19, 7.9, 3.45], [1.7, 4.99, 10.38], [7.83, 8.64, 0.06], [4.99, 5.96, 5.98], [10.07, 1.88, 4.2], [0.63, 1.15, 10.02], [2.02, 7.06, 5.38], [0.32, 4.83, 3.87], [3.45, 0.04, 1.23], [6.43, 9.94, 2.44], [1.1, 1.87, 7.03], [2.63, 7.06, 8.17], [10.48, 8.81, 9.12], [7.5, 5.35, 7.75]], "O": [[6.35, 7.68, 10.06], [9.61, 9.48, 7.55], [10.59, 8.05, 2.17], [4.05, 8.14, 8.88], [7.27, 2.26, 1.88], [5.52, 1.61, 4.96], [4.16, 0.06, 9.93], [2.19, 9.75, 6.47], [6.72, 4.68, 9.29], [2.6, 0.6, 2.92], [2.74, 1.63, 5.71], [9.34, 7.73, 10.02], [3.15, 8.91, 1.18], [8.91, 4.05, 7.83], [10.62, 1.09, 5.77], [1.99, 5.42, 4.47], [10.05, 5.23, 5.41], [9.89, 5.13, 2.5], [1.04, 6.55, 0.31], [1.37, 3.65, 6.65], [0.39, 4.4, 9.23], [3.95, 3.32, 3.28], [2.03, 1.1, 8.5], [4.7, 5.84, 0.21], [10.05, 0.62, 2.9], [5.6, 8.3, 2.24], [6.27, 4.94, 2.21], [7.91, 6.56, 4.57], [3.5, 6.99, 6.49], [7.42, 10.1, 3.99], [7.07, 8.75, 6.47], [10.08, 10.39, 10.01], [4.7, 3.14, 0.19], [8.9, 6.56, 7.47], [2.41, 8.39, 4.13], [5.94, 6.49, 7.51], [1.06, 6.74, 7.04], [5.21, 0.61, 1.77], [7.89, 10.01, 1.29], [4.7, 9.65, 4.43], [6.84, 4.39, 6.24], [10.17, 8.59, 4.93], [7.92, 7.18, 1.46], [3.36, 6.56, 2.38], [10.23, 2.31, 0.49], [1.0, 3.04, 3.78], [7.79, 1.9, 9.68], [4.96, 10.04, 7.25], [8.7, 4.85, 0.31], [5.2, 6.64, 4.35], [1.64, 8.62, 8.86], [4.33, 4.19, 6.01], [2.38, 4.1, 1.16], [2.15, 1.31, 0.48], [2.92, 5.33, 8.92], [8.74, 3.09, 4.02], [10.22, 1.81, 8.4], [7.33, 9.75, 9.13], [4.74, 2.78, 8.24], [7.25, 1.14, 6.88]], "Sn": [[10.62, 5.05, 7.3], [9.25, 3.37, 9.7], [8.57, 0.49, 8.39], [5.98, 8.47, 8.22], [4.76, 4.53, 9.31], [9.8, 6.56, 1.07], [2.74, 3.52, 4.99], [8.7, 7.74, 5.89], [3.16, 9.96, 8.32], [5.82, 2.73, 6.57], [2.9, 10.47, 4.7], [6.25, 10.4, 5.58], [4.2, 4.81, 1.91]], "Zn": [[6.76, 6.76, 3.05], [5.64, 2.17, 3.05], [8.88, 1.09, 1.42], [8.24, 4.68, 4.91], [6.25, 1.87, 0.27], [8.21, 3.93, 2.19], [0.27, 9.85, 6.17], [3.58, 1.89, 9.73], [1.8, 7.73, 1.83], [1.84, 2.38, 2.09], [9.73, 9.41, 3.14], [6.85, 5.82, 0.36], [4.55, 7.84, 0.39]]}}, "density": {"method": "The volume that VASP's r²SCAN+rVV10 gave after the learned potential's quench.", "known_error": "It was 4% from the measured density (root mean square) in 45 oxide glasses and dense films.", "g_per_cm3": 5.97}, "thermal_conductivity": {"method": "Calculated by the harmonic theory of Allen and Feldman, in r²SCAN+rVV10 without spin, by our plane-wave PAW DFT code. That relaxed the cell's atoms again at its volume, to 0.003 eV/Å, and found its force constants by perturbation theory, at 500 eV and Γ. They were interpolated to 4×4×4 wavevectors, with the long-ranged forces of the Born charges. A mode's diffusivity sums its couplings to the others by the heat flux, and we gave that sum's delta function a Gaussian's standard deviation of 1 meV, which is four spacings of the lower half of the modes. The modes have Bose–Einstein statistics, and the structure is frozen at every temperature. Anharmonicity, the long free paths of sound waves, any electrons' heat and a film's interfaces are left out.", "known_error": "It usually reads low, and it failed its check on films. For about 55 bulk oxide glasses at room temperature, it gave a median 0.8 of the measured value, and 0.65 to 1.1 for eight in ten. About a quarter of those were measured as diffusivities, which we multiplied by our own heat capacities. For 19 oxide and nitride films the median was 0.8 too, but that range was 0.5 to 1.6, and it predicted the changes between one laboratory's films no better than assuming none. In–Zn and In–Ga–Zn oxides read 0.45 to 0.75, and no oxide of Hf or Zr could be checked. Other temperatures are nearly unchecked, and the cold values can be much lower still, as Si₃N₄'s was at 100 K.", "at_300_k_w_per_m_k": 0.836, "along_x_y_and_z_at_300_k_w_per_m_k": [0.86, 0.81, 0.836], "by_temperature_w_per_m_k": {"100 K": 0.465, "150 K": 0.616, "200 K": 0.718, "250 K": 0.787, "300 K": 0.836, "400 K": 0.894, "500 K": 0.927, "600 K": 0.946}}, "dielectric_response": {"method": "Perturbation theory in r²SCAN+rVV10 by our DFT code, on a shifted 2×2×2 mesh, with the ions' part from the harmonic modes at Γ. One soft mode can dominate that part in a cell.", "known_error": "These weren't themselves checked against measurements. In 356 oxide cells both constants were a median 2% above those of a method in VASP, whose static constant erred by about 25% against measured oxides. That one was 1.6 to 1.8 times too high for five of nine films with much La or Zr, and only 0.4 to 0.6 of the four highest measured constants, those of Nb₂O₅, SrTa₂O₆, LaLuO₃ and a bismuth borate.", "electronic_dielectric_constant": 4.13, "static_dielectric_constant": 14.8, "mean_born_charges_e": {"Ga": 2.97, "O": -2.04, "Sn": 4.01, "Zn": 2.22}}, "notes_on_the_results": {"remarks": ["1 of the 6 melts showed Bragg peaks at first, and ended amorphous only when cooled again, faster."]}, "run_times": ["r²SCAN+rVV10 relaxation, perturbation theory with a field and Allen–Feldman sums in our DFT code (100 atoms): 620 s on 16 vCPUs (AMD EPYC)."]}